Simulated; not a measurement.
{"formula": "Ti4O7", "space_group": "P-1", "property": "relaxed structure and ground state", "method": {"name": "MS2", "program": "VASP 6.6.1", "in_general": "The crystal is relaxed with density functional theory in VASP, a plane-wave PAW code, using MS2, a meta-GGA functional, with spin. DFT starts from a learned potential's guess (PET-MAD or PET-OMat) where that lies near the starting structure, and from the starting structure too where the guess goes far. A few collinear magnetic orders are tried wherever a moment survives, and the relaxation keeps the starting symmetry unless such an order lowers it. All this is at 0 K, for perfectly ordered crystals, without zero-point energy, spin–orbit coupling, a Hubbard U or long-range dispersion forces. VASP gives the energies, forces and stresses, and our own optimiser moves the atoms and the cell, with the stress corrected for the finite cutoff. In our tests, runs on one structure settled in states up to 0.17 eV per atom apart, and volumes were up to 8% too small."}, "structure": {"cell": {"a": 5.622, "b": 6.888, "c": 7.169, "alpha": 63.55, "beta": 70.64, "gamma": 75.03}, "sites": [["Ti", "2i", 0.1749, 0.1103, 0.2604], ["Ti", "2i", 0.2038, 0.0843, 0.7594], ["Ti", "2i", 0.2741, 0.6239, 0.5907], ["Ti", "2i", 0.281, 0.6437, 0.0886], ["O", "2i", 0.0256, 0.17, 0.525], ["O", "2i", 0.0834, 0.3772, 0.7666], ["O", "2i", 0.1739, 0.7769, 0.798], ["O", "2i", 0.2024, 0.9524, 0.0691], ["O", "2i", 0.3601, 0.3415, 0.0859], ["O", "2i", 0.4008, 0.5316, 0.3469], ["O", "2i", 0.4583, 0.8985, 0.3724]], "relaxed_in": "MS2", "starting_structure": "a measured one from the Crystallography Open Database", "before_relaxation": {"space_group": "P-1", "cell": {"a": 5.594, "b": 6.913, "c": 7.13, "alpha": 64.09, "beta": 70.98, "gamma": 75.32}, "sites": [["Ti", "2i", 0.1813, 0.0987, 0.2582], ["Ti", "2i", 0.1875, 0.1005, 0.7573], ["Ti", "2i", 0.2826, 0.6281, 0.5915], ["Ti", "2i", 0.2828, 0.6319, 0.0892], ["O", "2i", 0.0271, 0.1692, 0.5218], ["O", "2i", 0.0862, 0.3862, 0.7631], ["O", "2i", 0.1762, 0.7792, 0.8001], ["O", "2i", 0.2091, 0.9468, 0.0622], ["O", "2i", 0.3536, 0.3404, 0.083], ["O", "2i", 0.3915, 0.5318, 0.3456], ["O", "2i", 0.4602, 0.8956, 0.373]]}}, "values": {"volume_Å3_per_atom": 10.57, "density_g_per_cm3": 4.34, "formation_energy_eV_per_atom": -3.12, "band_gap_eV": 0.53, "least_direct_gap_eV": 0.53, "magnetic_order": "antiferromagnetic", "net_spin_moment_μB_per_formula_unit": 0.0, "largest_atomic_spin_moment_μB": 0.34}, "measured": ["Measured at an unlisted temperature: a = 5.594 Å, b = 6.913 Å, c = 7.130 Å, α = 64.09°, β = 70.98° and γ = 75.32° (Hodeau and Marezio, Journal of Solid State Chemistry, 1979; COD 1008049). The relaxed volume is the same. In the measured cell, the relaxed fractional coordinates put every atom within 0.13 Å of its measured place."], "notes_on_the_results": {"notes": ["Relaxed Ti₄O₇: space group P-1, 22 atoms in the primitive cell, 10.57 Å³ per atom, 4.34 g/cm³", "Neighbours: Ti1, Ti2, Ti3 and Ti4 have 6 O at 1.83 to 2.22 Å [TiO₆ octahedron, uneven bonds, angles 75 to 107°]. O1, O3 and O4 have 4 Ti at 1.98 to 2.22 Å. O2, O5, O6 and O7 have 3 Ti at 1.83 to 2.10 Å. The shortest Ti–Ti distance is 2.86 Å.", "Formation energy: −3.120 eV per atom, from hcp Ti (space group P6_3/mmc) and O₂ molecules.", "Magnetism: antiferromagnetic, with no net moment. Spins are opposed in all of the Ti1–Ti2 pairs at 2.86 Å and in none of the Ti1–Ti3 pairs at 2.90 Å. The pairs that O bridges at over 140° are Ti–O–Ti at 3.84 Å (141°), all parallel. The moments within atomic spheres, whose radii are about 0.4 of each atom's shortest bond and so grow with it, are Ti1 ±0.30, Ti2 ±0.17, Ti3 ±0.26, Ti4 ±0.34 μB.", "This is the lowest state found from eight collinear starts. On the structure relaxed from parallel spins, rougher runs with fewer k-points give the states these energies in meV per Ti, by the share of pairs that are opposed: none of Ti3–Ti3 at 2.84 Å, none of Ti4–Ti4 at 2.85 Å, none of Ti3–Ti4 at 3.49 Å, none at 3.53 Å, none at 3.58 Å, none at 3.61 Å and all of Ti4–Ti4 at 5.17 Å (0.3 μB on only half of the Ti), −3.0; parallel (0.3 μB on only half of the Ti), 0; none of Ti3–Ti3 at 2.84 Å, none of Ti4–Ti4 at 2.85 Å, all of Ti3–Ti4 at 3.49 Å, all at 3.53 Å, all at 3.58 Å, all at 3.61 Å and none of Ti4–Ti4 at 5.17 Å (0.3 μB on only half of the Ti), +3.5. The order that ends lowest has all of Ti1–Ti2 at 2.80 Å, all of Ti3–Ti3 at 2.84 Å, all of Ti4–Ti4 at 2.85 Å, none of Ti3–Ti4 at 3.49 Å, all at 3.53 Å, all of Ti1–Ti4 at 3.55 Å, all of Ti3–Ti4 at 3.58 Å, none at 3.61 Å, all of Ti1–Ti4 at 3.75 Å and all of Ti4–Ti4 at 5.17 Å opposed. With each relaxed and with the full k-points, this state lies 13.1 meV per Ti below parallel spins. The list leaves out further states, from +15.2 up.", "This order ends lower than any in the list, after a relaxation that shifts atoms by up to 0.12 Å.", "Band gap (MS2): 0.53 eV, direct, at a point near k = (0.18, −0.31, 0.05). Here k is in the reciprocal axes of the conventional cell."]}, "run_times": {"this_calculation": ["The learned potential PET-MAD, first guess at the structure, which DFT may not use (22 atoms): 12 s on 4 vCPUs (AMD EPYC).", "VASP, MS2 single point (22 atoms, 24 k-points, spin-polarised, light settings): 19 min on 4 vCPUs (AMD EPYC).", "VASP, MS2 single point, 8 runs (light settings): from 5.2 min (22 atoms, 64 k-points) to 38 min (44 atoms, 32 k-points, spin-polarised) on 16 vCPUs (AMD EPYC), summing to 2.2 h.", "VASP, MS2 single point, 4 runs (spin-polarised): from 16 min (22 atoms, 210 k-points) to 2.2 h (44 atoms, 120 k-points) on 32 vCPUs, summing to 3.2 h.", "The learned potential PET-OMat, finite-difference Hessian to precondition DFT's relaxation, 3 runs: from 11 s (22 atoms) to 21 s (44 atoms) on 4 vCPUs (AMD EPYC), summing to 50 s.", "VASP, MS2 relaxation, 3 runs (spin-polarised): from 42 min (22 atoms, 48 k-points, 8 steps) to 2.8 h (44 atoms, 48 k-points, 9 steps) on 32 vCPUs, summing to 4.3 h.", "VASP, MS2 single point with band energies (22 atoms, 240 k-points, bands at 385 k-points, spin-polarised): 2.1 h on 32 vCPUs (AMD EPYC).", "Together these used 342 vCPU-hours."]}}